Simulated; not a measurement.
{"formula": "In6S7", "space_group": "P2_1/m", "property": "infrared spectrum", "method": {"name": "r²SCAN, from the harmonic vibrations at Γ and the Born charges", "program": "dft", "known_error": "In our tests of r²SCAN on 200 measured infrared and Raman lines of 41 crystals, half of the frequencies were within 1.6% and nine in ten within 7%, soft ones worst, but no intensity was compared with a measurement."}, "notes": ["By symmetry, the optical modes are 26Ag + 13Bg, seen in Raman spectra alone; and 12Au + 24Bu, seen in infrared spectra alone.", "The lines are at their harmonic, transverse frequencies. Stability away from Γ wasn't calculated. Only some are described one by one, mostly the strongest. Intensities are areas, averaged over directions and for a mole of the formula as it's written. A relative one has the largest as 100, and is null where symmetry forbids the line. Brackets give the direction of the field that is absorbed. Only the main shares of the kinetic energy are given. A line with no motion named may still stretch bonds."], "caution": "Some of these results are doubtful; see the notes after them.", "values": {"infrared_active_lines": 36, "strongest_line_cm-1": 185, "its_intensity_km_per_mol": 1242, "total_intensity_km_per_mol": 6649, "highest_polar_longitudinal_frequency_cm-1": 317, "lines": [{"frequency_cm-1": 22, "symmetry": "Bg", "relative_intensity": null, "raman_active": true, "kinetic_energy": "In 99%"}, {"frequency_cm-1": 88, "symmetry": "Au (∥ b)", "relative_intensity": 31, "raman_active": false, "kinetic_energy": "S 57%, In 43%", "motion": "stretches In–S"}, {"frequency_cm-1": 180, "symmetry": "Bu (⊥ b)", "relative_intensity": 33, "raman_active": false, "kinetic_energy": "S 71%, In 29%", "motion": "stretches In–S"}, {"frequency_cm-1": 185, "symmetry": "Au (∥ b)", "relative_intensity": 100, "raman_active": false, "kinetic_energy": "S 74%, In 26%", "motion": "stretches In–S"}, {"frequency_cm-1": 200, "symmetry": "Bu (⊥ b)", "relative_intensity": 79, "raman_active": false, "kinetic_energy": "S 82%, In 18%", "motion": "stretches In–S"}, {"frequency_cm-1": 202, "symmetry": "Bu (⊥ b)", "relative_intensity": 33, "raman_active": false, "kinetic_energy": "S 77%, In 23%", "motion": "stretches In–S"}, {"frequency_cm-1": 225, "symmetry": "Bu (⊥ b)", "relative_intensity": 23, "raman_active": false, "kinetic_energy": "S 82%, In 18%", "motion": "stretches In–S"}, {"frequency_cm-1": 234, "symmetry": "Bu (⊥ b)", "relative_intensity": 41, "raman_active": false, "kinetic_energy": "S 77%, In 23%", "motion": "stretches In–S"}, {"frequency_cm-1": 251, "symmetry": "Bu (⊥ b)", "relative_intensity": 24, "raman_active": false, "kinetic_energy": "S 84%, In 16%", "motion": "stretches In–S"}, {"frequency_cm-1": 316, "symmetry": "Bu (⊥ b)", "relative_intensity": 0, "raman_active": false, "kinetic_energy": "S 78%, In 22%", "motion": "stretches In–S"}], "all_absorbing_lines_cm-1": [25, 25, 37, 37, 49, 53, 61, 64, 69, 72, 88, 90, 105, 118, 122, 156, 167, 174, 180, 185, 193, 200, 202, 221, 225, 234, 238, 243, 251, 251, 266, 281, 283, 288, 298, 316], "their_relative_intensities": [9, 1, 1, 0, 2, 10, 1, 8, 1, 0, 31, 13, 0, 16, 9, 22, 5, 5, 33, 100, 9, 79, 33, 1, 23, 41, 21, 6, 24, 8, 1, 4, 3, 4, 9, 0]}, "structure": {"cell": {"a": 9.168, "b": 3.906, "c": 17.388, "beta": 101.98}, "sites": [["In", "2e", 0.0238, 0.25, 0.1035], ["In", "2e", 0.0711, 0.25, 0.6238], ["In", "2e", 0.327, 0.25, 0.969], ["In", "2e", 0.4718, 0.25, 0.7769], ["In", "2e", 0.6442, 0.25, 0.4531], ["In", "2e", 0.8172, 0.25, 0.6875], ["S", "2e", 0.1163, 0.25, 0.8485], ["S", "2e", 0.1671, 0.25, 0.4971], ["S", "2e", 0.2381, 0.25, 0.2285], ["S", "2e", 0.5371, 0.25, 0.0894], ["S", "2e", 0.5583, 0.25, 0.5898], ["S", "2e", 0.7511, 0.25, 0.324], ["S", "2e", 0.8314, 0.25, 0.9675]], "relaxed_in": "r²SCAN", "starting_structure": "a measured one from the Crystallography Open Database"}, "ground_state": {"method": "r²SCAN", "program": "dft", "energy_above_hull_meV_per_atom": 23, "magnetic_order": "none"}, "notes_on_the_results": {"notes": ["The Born charges, as means over directions and each element's atoms, are 3.20 for In and −2.74 for S.", "The polar mode at 25 cm⁻¹ is so soft that it would need more k-points than we allow.", "The remaining notes are on the crystal's structure and ground state.", "In r²SCAN, a gap as narrow as this crystal's is often half the real one, or less."]}, "run_times": {"this_property": ["r²SCAN DFPT Γ-point phonons, permittivity and Born charges with their ground state (26 atoms, 72 k-points): 2.2 h on 16 vCPUs (AMD EPYC)."]}}